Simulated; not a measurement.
{"formula": "BiOCl", "space_group": "P4/nmm", "property": "point defect", "of": {"defect": "interstitial H"}, "method": {"name": "r²SCAN+rVV10 supercell at one k-point, searched from several starting structures in PBEsol, corrected for its size, and set against HSE06's band edges", "program": "VASP 6.6.1, with our DFT code for the band edges and the permittivity, and pydefect 0.10.1 for the correction", "known_error": "Hydrogen's levels were 0.07 eV from measured ones on average in eight semiconductors, though in wide gaps it came out deep where a shallow state is also seen; formation energies were 0.5 eV off for Schottky and Frenkel pairs, nearly all in halides, and a like calculation of neutral oxygen vacancies was 0.8 eV off."}, "notes": ["Charges from +1 to −1 were calculated, in a supercell of 48 atoms whose images lie 10.7 Å apart. There, at one mean-value k-point, away from Γ, VASP relaxed eleven defect structures with PBEsol, and then, with r²SCAN+rVV10, the best at each charge that the defect held. A relaxation stops, often at its first step in the second functional, once it is predicted to gain under 4 meV more in the first or 8 meV in the second, and that gain is counted. One that runs out of steps may have up to 50 meV left. The size correction (after Kumagai and Oba) uses a static permittivity of 12 to 59 by axis.", "Only its likeliest places were calculated, so a lower one may have been missed. Only the nearest neighbours are listed, so longer bonds may be left out. In such a compound of Bi, HSE06's gap may be too wide as well as too narrow, and the levels' depths err with it. The edges' error also passes into the formation energies of charged states, and of those with a shallow or localised carrier.", "The remaining notes are on the crystal's structure and ground state.", "Without spin–orbit coupling, a wide gap in r²SCAN+rVV10 of an oxide of Bi is typically within about 10% of the measured edge of absorption.", "With spin–orbit coupling a gap in r²SCAN+rVV10 is usually too narrow, so it needn't be nearer the real one than the gap without."], "structure": {"origin_choice": 2, "cell": {"a": 3.887, "c": 7.377}, "sites": [["Bi", "2c", 0.25, 0.25, 0.17], ["O", "2a", 0.75, 0.25, 0], ["Cl", "2c", 0.25, 0.25, 0.6492]], "relaxed_in": "r²SCAN+rVV10", "starting_structure": "a measured one from the Crystallography Open Database"}, "values": {"host_band_gap_eV": 3.58, "stable_charges": [1, -1], "transition_levels": [{"charges": "+1/-1", "above_valence_band_eV": 3.29, "below_conduction_band_eV": 0.29}], "formation_energy_with_fermi_level_at_valence_band_top_eV": {"+1": -1.0, "-1": 5.58}, "formation_energy_with_fermi_level_in_mid_gap_eV": 0.79, "growth_for_these_energies": {"favours_the_defect": "most", "chemical_potentials_from_elements_at_0_K_eV": {"H": -0.71}, "in_equilibrium_with": ["H₂ gas at 1000 K and 1 bar"]}}, "ground_state": {"method": "r²SCAN+rVV10", "program": "our DFT code", "energy_above_hull_meV_per_atom": 0, "magnetic_order": "none"}, "notes_on_the_results": {"notes": ["Aligned by the mean electrostatic potential, HSE06's valence-band top lies 0.43 eV below r²SCAN+rVV10's, and its conduction-band bottom 0.18 eV above r²SCAN+rVV10's, whose gap is 2.96 eV with the supercell's settings. These values leave out spin–orbit coupling, which narrows the ground state's gap by 0.33 eV. Unless it is said below, a deep level stays put while those edges move, so its depth changes by that edge's shift.", "The level (+1/−1) takes more than one electron at once (negative U), and there the charge 0 lies 0.29 eV higher by a hydrogen-like estimate.", "At a charge of +1, it has 1 O at 1.00 Å. At a charge of −1, it has 2 Bi at 2.02 Å, 1 O at 2.41 Å and 2 Cl at 2.42 Å.", "H₂ is taken as no richer than at 1000 K and 1 bar, and all else is at 0 K. Steam and hydrogen's other gaseous compounds are counted only as solids at 0 K, so in a crystal that hydrogen reduces easily the true formation energy is higher. With the Fermi level less than 1.00 eV above the valence-band top its energy is below zero, so it would form until it had pushed the Fermi level back."]}, "run_times": {"this_property": ["Our DFT code, r²SCAN single point, 2 runs (6 atoms): 3 s (72 k-points) and 6 s (384 k-points) on 4 vCPUs (AMD EPYC).", "Our DFT code, r²SCAN single point with band energies, 4 runs (6 atoms, 72 k-points): from 4 s (bands at 10 k-points) to 7 s (bands at 51 k-points) on 4 vCPUs (AMD EPYC), summing to 22 s.", "Our DFT code, HSE06 single point with band energies (6 atoms, 75 k-points, bands at 4 k-points): 16 s on 16 vCPUs (AMD EPYC).", "Our DFT code, r²SCAN single point with band energies (6 atoms, 216 k-points, bands at 4 k-points): 6 s on 4 vCPUs (AMD EPYC).", "Our DFT code, r²SCAN DFPT Γ-point phonons, permittivity and Born charges with their ground state (6 atoms, 72 k-points, further k-points of its own for the field's response): 26 s on 4 vCPUs (AMD EPYC).", "Our DFT code, r²SCAN DFPT Γ-point phonons with their ground state (6 atoms, 300 k-points): 18 s on 16 vCPUs (AMD EPYC).", "pydefect, finite-size charge corrections, 16 runs: 2 s each on 4 vCPUs, summing to 32 s.", "Its runs, timed or not, include those on the perfect crystal, and any on an element, but not those behind its hull of competing phases."]}}